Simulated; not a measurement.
{"reaction": "[Zr(OH)₂(H₂O)₆]²⁺ + HF ⇌ [ZrF(OH)(H₂O)₆]²⁺ + H₂O", "what": "Exchange of hydroxide, oxide or water for HF, to give Zr(IV) with 1 × fluoride, at a net charge of +2", "ligand": {"name": "fluoride", "as_a_neutral_molecule": "HF", "SMILES_without_its_movable_protons,_and_with_its_donors_numbered": "[F-:1]"}, "about": "An equilibrium in water at 25 °C and infinite dilution, of the sort that decides what wet etches, cleans and polishes dissolve and keep in solution. A complex here has one central atom, and is given in its lowest form found, with whatever number of bound waters that has. Ions and ligands are crossed to fill series, so many of these species would really precipitate, polymerise or react further, or form too slowly to be seen, and none of that is considered.", "series": ["Exchange of hydroxide, oxide or water for HF, to give M(IV) with 1 × fluoride, at a net charge of +2", "Exchange of hydroxide, oxide or water for L, with a charge of 0, to give Zr(IV) with 1 × L, at a net charge of +2", "Exchange of hydroxide, oxide or water for HF, to give Zr(IV) with n × fluoride, at a net charge of +2", "Exchange of hydroxide, oxide or water for HF, to give Zr(IV) with 1 × fluoride, at a net charge of q"], "method": {"solvent": "There are two models of the water, both inside a continuum. The fuller one gives each solute 12 explicit outer waters, beyond any that are bound to its centre. The other has no outer waters. The continuum has no hydrogen bonds, and hydrates small or highly charged ions too weakly, so without outer waters a reaction that neutralises charge is often too favourable by many powers of ten.", "structures": "The learned potential OrbMol-v2, with a cheap continuum and corrections from DFT, searched the number of bound waters, the donors, the protons' places, the shape and the conformation. The lowest forms were then relaxed in B3LYP-D4 by PySCF, in C-PCM water with SMD's radii, with def2-SVP on H to F, def2-TZVP on heavier atoms (less the main groups' f functions), and diffuse functions on N, chalcogens and halogens. They were ranked by their free energy in ωB97M-V, the main method, less 8 kJ/mol for each bound water, which is our estimate of its gain from outer waters. The lowest was given outer waters, as were any close second and any likely form with one or two more bound waters, which may last only among outer ones. The lowest of those was then taken, by that method and the potential's vibrations, or by DFT's own where those were in doubt. It's used in every method. The model with no outer waters uses the form from which that cluster was begun, which needn't be its own lowest. Except under its clusters, a species is described below as it is with no outer waters.", "outer_waters": "The learned potential searched about 250 arrangements of the outer waters on that form, and B3LYP-D4 relaxed the whole of the likeliest cluster in which the solute keeps its protons and ligands. Its vibrations are from one-sided differences of DFT's forces, less the potential's estimate of their anharmonic error. A solute X has the chemical potential of X(H₂O)₁₂, less that of (H₂O)₁₂ at a twelfth of the liquid's concentration. One minimum so stands for the liquid's many arrangements. Bound waters may come off as it relaxes, which leaves more than 12 outer ones, and those further ones are subtracted at water's own chemical potential. The solute's conformation isn't searched again among the waters, so it may keep an inner hydrogen bond that they would really open. A free ligand, or an ion with only water's ligands, usually has the mean of two or three independent searches. Any CCSD(T) value with outer waters is ωB97M-V's, plus what CCSD(T) changes in the reaction without them, in which each proton is for this counted as H₃O⁺ less H₂O. There is none if a species has another form among the waters.", "free_energies": "All methods share the terms for nuclear motion: a rigid rotor with B3LYP-D4's unscaled harmonic vibrations, from differences of its forces, with Grimme's free-rotor entropy for modes under about 100 cm⁻¹. Small imaginary wavenumbers, which waters' nearly free turns often give, count as real. The terms include the spin's multiplicity and the symmetry number, which for a complex and its clusters is that of its donors on the nearest ideal polyhedron, halved if it's chiral and its ligand isn't. A linear complex has the whole molecule's, if that is larger. Other forms, conformers and orbital degeneracy aren't counted. Solutes are at 1 mol/L, and water is the pure liquid.", "stand_ins": "So it searched again, with a closed-shell element standing in for the centre, for the outer waters of [Zr(OH)₂(H₂O)₆]²⁺, and for the outer waters of [ZrF(OH)(H₂O)₆]²⁺. DFT relaxed both results with the real element, and the second was taken if it was clearly lower or a new form.", "energies": "Final energies are single points by PySCF, in the def2-TZVPD basis with density fitting, in SMD's continuum of water at 25 °C, with SMD18's radii for Br and I and at least 2 Å for each metal. Elements past Kr have def2's scalar-relativistic core potentials, and there is no other relativity, no spin–orbit coupling and no counterpoise correction. The second continuum is C-PCM, with 1.2 times the van der Waals radii (1.32 Å for H, and at least 2.4 Å for metals) and no surface tensions. The values in a vacuum are on the same structures. There most ions with two or more negative charges don't bind their last electrons, which only the basis holds in. CCSD(T) is a composite estimate of its basis limit in a vacuum, with ωB97M-V's solvation energy added: Hartree–Fock in quadruple zeta, MP2's correlation extrapolated from triple and quadruple zeta (both by PySCF), and Psi4's DLPNO-CCSD(T) less its local MP2 in triple zeta, with its normal cut-offs, but for a tight one on pairs and looser ones on triples. The bases are jun-cc-pV(n+d)Z for H, B to F and Al to Cl, cc-pwCVnZ for the d block, and aug-cc-pwCVnZ less its highest diffuse shell for the heavier p block, with core potentials from Cu on. The d block's outer cores and the heavier p block's d shells are correlated, and other cores are frozen. On 14 small reactions of ours, the local approximation was 0.014 eV (0.6% of their mean size) from canonical CCSD(T) on average, and at most 0.04 eV (3%), and bound every complex a little too weakly. ", "water": "With outer waters, a water molecule's chemical potential is the step from (H₂O)₁₂ to (H₂O)₁₃, by the means of about 16 searches of each. Without them, it's that of one molecule in the continuum, at 55.34 mol/L.", "properties": "Charges, spins and Wiberg's bond orders are of ωB97M-V's orbitals in SMD, in intrinsic atomic orbitals that are built on the free atoms' Hartree–Fock orbitals. The frontier levels are that calculation's too, where the lowest empty one is often a diffuse state, and the dipole is about the centre of mass.", "tests": "Of 464 species that were searched again with twice the starts, 13 came out over 14 kJ/mol lower with outer waters, which is 2.5 powers of ten in a constant, and 13 as much higher. The largest fall was 25 kJ/mol. Of 925 searches of outer waters on ions that had several, 1 ended over 25 kJ/mol above their middle one, or the lower of two. Such a stray is left out, but wouldn't be noticed in a complex with a ligand, which nearly always has only one. In 189 reactions with no outer waters, ωB97M-V/def2-QZVPPD was 2.9 kJ/mol from the main method on average (4.2% of their free energies' mean size). In 189 reactions with no outer waters, ωB97M-V by Psi4 was 0.9 kJ/mol from the main method on average (1.3% of their free energies' mean size).", "runs": "The runs below include those on rival forms, whose warnings needn't apply to the forms that are used."}, "results": [{"model": "with 12 outer waters", "equation": "[Zr(OH)₂(H₂O)₆]²⁺ + HF ⇌ [ZrF(OH)(H₂O)₆]²⁺ + H₂O", "known_error": "We found too few measured constants of this sort to check it. As a rough guide, this is the check of our binding constants. Against 553 binding constants that were measured, or follow from measured constants, ωB97M-V's values with 12 outer waters were 2.5 powers of ten off on average (50% of their mean size), with a mean error of +1.8.", "scatter": "Independent searches of one solute's outer waters scatter by about 6 kJ/mol, which here is a standard deviation of about 1.4 in the value.", "log₁₀ K of exchange": {"ωB97M-V": 7.0, "PBE0-D3(BJ)": 6.9, "r²SCAN-D4": 6.3, "CCSD(T)": 6.7}, "agreement": "The 4 methods agree in sign, and span 0.7, or 10% of ωB97M-V's value. They share the structures and the model of the water, whose errors aren't in that spread."}, {"model": "with no outer waters", "equation": "[Zr(OH)₂(H₂O)₆]²⁺ + HF ⇌ [ZrF(OH)(H₂O)₆]²⁺ + H₂O", "known_error": "We found too few measured constants of this sort to check it. As a rough guide, this is the check of our binding constants. Against 553 binding constants that were measured, or follow from measured constants, ωB97M-V's values with no outer waters were 9.3 powers of ten off on average (185% of their mean size), with a mean error of +9.3.", "log₁₀ K of exchange": {"ωB97M-V": 10.2, "PBE0-D3(BJ)": 9.9, "r²SCAN-D4": 10.5, "LC-ωPBE-D3(BJ)": 10.8, "CCSD(T)": 10.0}, "agreement": "The 5 methods agree in sign, and span 0.9, or 9% of ωB97M-V's value. They share the structures and the model of the water, whose errors aren't in that spread.", "in_another_continuum": {"ωB97M-V in C-PCM": 9.5}}], "free_energy's_parts_kJ_per_mol": {"ωB97M-V energy in a vacuum": -18.4, "ωB97M-V SMD solvation": -52.4, "B3LYP-D4 nuclear motion, with spin and symmetry": 12.3, "total with no outer waters": -58.5, "ωB97M-V change to the model with outer waters": 18.8, "total with 12 outer waters": -39.7}, "second_search": {"about": "The species were searched again, with twice the starts and other random numbers, and their outer waters once more. The record's other values are the first search's.", "equation": "[Zr(OH)₂(H₂O)₆]²⁺ + HF ⇌ [ZrF(OH)(H₂O)₅]²⁺ + 2 H₂O", "ωB97M-V's log₁₀ K of exchange": {"with 12 outer waters": 5.3, "with no outer waters": 11.3}, "ωB97M-V_free_energy_above_the_first_search's_form_with_no_outer_waters_kJ_per_mol": {"[Zr(OH)₂(H₂O)₆]²⁺": -1.1, "HF": 0.0, "[ZrF(OH)(H₂O)₆]²⁺": -7.4}}, "species": [{"species": "[Zr(OH)₂(H₂O)₆]²⁺", "spin": "singlet", "coordination_number": 8, "shape": "dodecahedral", "bonds_to_the_centre": [{"donor": "OH", "B3LYP-D4_lengths_Å": [1.996, 2.001], "ωB97M-V_bond_orders": [0.89, 0.87]}, {"donor": "H₂O", "B3LYP-D4_lengths_Å": [2.3, 2.323, 2.332, 2.338, 2.381, 2.392], "ωB97M-V_bond_orders": [0.33, 0.32, 0.32, 0.32, 0.28, 0.27]}], "ωB97M-V_charges_e": {"Zr": 1.77, "H₂O, on average": 0.18, "OH, on average": -0.44}, "most_positive_proton": {"on": "O", "ωB97M-V_charge_e": 0.444, "B3LYP-D4_bond_length_Å": 0.972}, "ωB97M-V_levels_eV": {"highest filled": -11.054, "lowest empty": 0.344}, "ωB97M-V_dipole_D": 14.17, "ωB97M-V_SMD_solvation_energy_kJ_per_mol": -979.8, "CCSD_T1_diagnostic": 0.0147, "B3LYP-D4_zero_point_energy_kJ_per_mol": 458.8, "symmetry_number": 1.0, "searched": {"relaxations by the learned potential": 264, "constitutions ranked by DFT": 17, "forms that DFT began to relax": 6}, "other_forms": [{"form": "[Zr(OH)₂(H₂O)₅]²⁺", "spin": "singlet", "shape": "pentagonal bipyramidal", "donors": {"H₂O": 5, "OH": 2}, "free_energy_above_it_with_no_outer_waters_kJ_per_mol": {"ωB97M-V": -6.2, "PBE0-D3(BJ)": -12.3, "r²SCAN-D4": -5.9, "LC-ωPBE-D3(BJ)": -12.0}}, {"form": "[Zr(OH)₂(H₂O)₄]²⁺", "spin": "singlet", "shape": "octahedral", "donors": {"H₂O": 4, "OH": 2}, "free_energy_above_it_with_no_outer_waters_kJ_per_mol": {"ωB97M-V": -8.0, "PBE0-D3(BJ)": -19.2, "r²SCAN-D4": -4.3, "LC-ωPBE-D3(BJ)": -20.5}}], "forms_compared_with_outer_waters": {"about": "Each is from its own search, and as DFT left it. Their free energies are by ωB97M-V and the learned potential's vibrations, and are unsure by about 10 kJ/mol. ", "forms": [{"form": "[Zr(OH)₂(H₂O)₆]²⁺", "spin": "singlet", "shape": "dodecahedral", "donors": {"H₂O": 6, "OH": 2}, "free_energy_kJ_per_mol": 0}, {"form": "[Zr(OH)₂(H₂O)₅]²⁺", "spin": "singlet", "shape": "capped trigonal prismatic", "donors": {"H₂O": 5, "OH": 2}, "free_energy_kJ_per_mol": 5}]}, "its_clusters_with_outer_waters": [{"hydrogen_bonds_given_to_the_outer_waters": 10, "hydrogen_bonds_taken_from_them": 3, "ωB97M-V_charge_on_them_e": 0.53, "B3LYP-D4_bonds_to_the_centre_Å": {"OH": [2.053, 2.084], "H₂O": [2.242, 2.257, 2.299, 2.326, 2.329, 2.366]}, "ωB97M-V_chemical_potential_less_that_with_no_outer_waters_kJ_per_mol": -45.2}, {"hydrogen_bonds_given_to_the_outer_waters": 12, "hydrogen_bonds_taken_from_them": 3, "ωB97M-V_charge_on_them_e": 0.61, "B3LYP-D4_bonds_to_the_centre_Å": {"OH": [2.061, 2.082], "H₂O": [2.25, 2.255, 2.301, 2.322, 2.337, 2.343]}, "ωB97M-V_chemical_potential_less_that_with_no_outer_waters_kJ_per_mol": -49.7}]}, {"species": "HF", "spin": "singlet", "most_positive_proton": {"on": "F", "ωB97M-V_charge_e": 0.511, "B3LYP-D4_bond_length_Å": 0.936}, "ωB97M-V_most_negative_donor's_charge_e": -0.51, "ωB97M-V_levels_eV": {"highest filled": -14.327, "lowest empty": 2.126}, "ωB97M-V_dipole_D": 2.17, "ωB97M-V_SMD_solvation_energy_kJ_per_mol": -17.9, "CCSD_T1_diagnostic": 0.01, "B3LYP-D4_zero_point_energy_kJ_per_mol": 23.4, "symmetry_number": 1, "searched": {"relaxations by the learned potential": 88, "constitutions ranked by DFT": 1, "forms that DFT began to relax": 1}, "its_clusters_with_outer_waters": [{"hydrogen_bonds_given_to_the_outer_waters": 1, "hydrogen_bonds_taken_from_them": 2, "ωB97M-V_charge_on_them_e": 0.17, "ωB97M-V_chemical_potential_less_that_with_no_outer_waters_kJ_per_mol": -12.1}, {"hydrogen_bonds_given_to_the_outer_waters": 1, "hydrogen_bonds_taken_from_them": 1, "ωB97M-V_charge_on_them_e": 0.16, "ωB97M-V_chemical_potential_less_that_with_no_outer_waters_kJ_per_mol": -9.1}, {"hydrogen_bonds_given_to_the_outer_waters": 1, "hydrogen_bonds_taken_from_them": 2, "ωB97M-V_charge_on_them_e": 0.17, "ωB97M-V_chemical_potential_less_that_with_no_outer_waters_kJ_per_mol": -8.6}]}, {"species": "[ZrF(OH)(H₂O)₆]²⁺", "spin": "singlet", "coordination_number": 8, "shape": "dodecahedral", "bonds_to_the_centre": [{"donor": "F", "B3LYP-D4_lengths_Å": [1.977], "ωB97M-V_bond_orders": [0.7]}, {"donor": "OH", "B3LYP-D4_lengths_Å": [1.986], "ωB97M-V_bond_orders": [0.91]}, {"donor": "H₂O", "B3LYP-D4_lengths_Å": [2.285, 2.288, 2.309, 2.314, 2.345, 2.396], "ωB97M-V_bond_orders": [0.34, 0.34, 0.34, 0.34, 0.3, 0.28]}], "ωB97M-V_charges_e": {"Zr": 1.81, "F": -0.56, "H₂O, on average": 0.19, "OH": -0.42}, "most_positive_proton": {"on": "O", "ωB97M-V_charge_e": 0.444, "B3LYP-D4_bond_length_Å": 0.972}, "ωB97M-V_levels_eV": {"highest filled": -11.446, "lowest empty": 0.324}, "ωB97M-V_dipole_D": 17.99, "ωB97M-V_SMD_solvation_energy_kJ_per_mol": -1019.3, "CCSD_T1_diagnostic": 0.0147, "B3LYP-D4_zero_point_energy_kJ_per_mol": 432.4, "symmetry_number": 0.5, "searched": {"relaxations by the learned potential": 264, "constitutions ranked by DFT": 15, "forms that DFT began to relax": 6}, "other_forms": [{"form": "[ZrF(OH)(H₂O)₅]²⁺", "spin": "singlet", "shape": "pentagonal bipyramidal", "donors": {"F": 1, "H₂O": 5, "OH": 1}, "free_energy_above_it_with_no_outer_waters_kJ_per_mol": {"ωB97M-V": -9.0, "PBE0-D3(BJ)": -15.5, "r²SCAN-D4": -8.6, "LC-ωPBE-D3(BJ)": -15.2}}, {"form": "[ZrF(OH)(H₂O)₄]²⁺", "spin": "singlet", "shape": "octahedral", "donors": {"F": 1, "H₂O": 4, "OH": 1}, "free_energy_above_it_with_no_outer_waters_kJ_per_mol": {"ωB97M-V": 5.2, "PBE0-D3(BJ)": -5.0, "r²SCAN-D4": 10.3, "LC-ωPBE-D3(BJ)": -7.2}}], "B3LYP-D4_harmonic_wavenumbers_cm⁻¹": "72 104 127 136 143 156 161 172 187 191 202 206 213 224 232 234 236 262 268 277 285 298 304 328 334 337 377 391 399 409 433 452 518 556 586 608 612 622 653 666 693 1541 1552 1581 1589 1595 1607 3736 3737 3739 3740 3742 3744 3808 3816 3817 3818 3821 3821 3822", "B3LYP-D4_atoms_Å": "Zr 0.000 0.000 0.000; F -1.876 0.367 0.504; O -0.647 -2.121 0.644; O -0.228 -1.065 -1.661; O 0.730 1.951 0.939; O 1.782 0.770 -1.316; O -0.100 -0.207 2.385; O -0.732 1.695 -1.396; O 1.920 -1.032 0.696; H -0.316 -2.861 0.110; H -0.514 -2.355 1.578; H -0.092 -0.681 -2.540; H 1.030 2.700 0.396; H 1.286 1.938 1.736; H 2.204 0.102 -1.883; H 2.504 1.264 -0.894; H -0.773 0.350 2.809; H 0.713 -0.088 2.902; H -0.051 2.187 -1.884; H -1.340 2.353 -1.020; H 2.750 -0.531 0.758; H 1.912 -1.657 1.441", "forms_compared_with_outer_waters": {"about": "Each is from its own search, and as DFT left it. Their free energies are by ωB97M-V and the learned potential's vibrations, and are unsure by about 10 kJ/mol. ", "forms": [{"form": "[ZrF(OH)(H₂O)₆]²⁺", "spin": "singlet", "shape": "dodecahedral", "donors": {"F": 1, "H₂O": 6, "OH": 1}, "free_energy_kJ_per_mol": 0}, {"form": "[ZrF(OH)(H₂O)₅]²⁺", "spin": "singlet", "shape": "capped trigonal prismatic", "donors": {"F": 1, "H₂O": 5, "OH": 1}, "free_energy_kJ_per_mol": 5}]}, "its_clusters_with_outer_waters": [{"hydrogen_bonds_given_to_the_outer_waters": 12, "hydrogen_bonds_taken_from_them": 3, "ωB97M-V_charge_on_them_e": 0.64, "B3LYP-D4_bonds_to_the_centre_Å": {"F": [2.023], "OH": [2.025], "H₂O": [2.247, 2.282, 2.282, 2.325, 2.328, 2.365]}, "ωB97M-V_chemical_potential_less_that_with_no_outer_waters_kJ_per_mol": -47.6}], "the_first_cluster's_B3LYP-D4_atoms_Å": "Zr 0.000 0.000 0.000; F -1.969 0.415 0.211; O -0.863 -2.117 0.439; O -0.112 -0.919 -1.801; O 0.633 1.894 1.029; O 1.968 0.607 -0.982; O -0.428 -0.257 2.311; O -0.544 1.768 -1.409; O 1.699 -1.207 0.930; H -0.738 -2.771 -0.286; H -0.498 -2.553 1.243; H 0.230 -0.463 -2.595; H 1.087 2.618 0.526; H 1.048 1.820 1.925; H 2.430 -0.048 -1.561; H 2.679 1.105 -0.519; H -1.301 0.099 2.608; H 0.254 0.141 2.897; H 0.136 2.219 -1.972; H -1.065 2.468 -0.989; H 2.492 -0.719 1.285; H 1.434 -1.872 1.618; O 0.733 -3.226 2.387; H 1.264 -3.997 2.057; H 0.678 -3.306 3.351; O 3.996 2.124 0.162; H 4.748 2.226 -0.441; H 3.417 2.909 0.019; O 1.323 0.295 -4.023; H 2.066 -0.278 -3.730; H 1.187 0.098 -4.961; O 1.942 3.782 -0.431; H 1.776 4.731 -0.322; H 1.781 3.576 -1.378; O -2.984 0.648 2.690; H -2.890 0.711 1.716; H -3.078 1.563 2.995; O 3.727 0.164 2.015; H 3.963 0.894 1.393; H 4.555 -0.273 2.264; O -0.106 -3.524 -1.809; H -0.144 -2.552 -2.041; H -0.610 -4.002 -2.485; O 2.489 -3.217 -0.925; H 1.624 -3.468 -1.324; H 2.253 -2.502 -0.294; O 1.338 2.855 -3.025; H 1.445 1.983 -3.481; H 0.989 3.463 -3.695; O 2.215 -5.118 1.121; H 3.062 -5.348 1.531; H 2.445 -4.529 0.365; O 1.639 1.171 3.415; H 1.785 1.692 4.219; H 2.515 0.822 3.126; O 3.207 -1.177 -2.634; H 4.169 -1.087 -2.708; H 3.046 -2.009 -2.124"}], "run_times": ["a search by a learned potential (OrbMol-v2, with a cheap continuum), with single points by B3LYP-D4 in C-PCM water in PySCF, 5 runs (2 to 26 atoms): 18 to 331 s each on 8 vCPUs (AMD EPYC, Intel Xeon).", "relaxation of the likeliest forms by B3LYP-D4 in C-PCM water, in PySCF, 6 runs (20 to 26 atoms): 245 to 736 s each on 8 vCPUs (AMD EPYC, Intel Xeon).", "a search by a learned potential (OrbMol-v2, with a cheap continuum), with single points and forces by B3LYP-D4 in C-PCM water in PySCF, 2 runs (22 to 26 atoms): 395 to 484 s each on 8 vCPUs (AMD EPYC).", "relaxation of the likeliest forms by B3LYP-D4 in C-PCM water, in PySCF, 3 runs (2 to 3 atoms): 16 to 19 s each on 4 vCPUs (AMD EPYC).", "vibrations by B3LYP-D4 in C-PCM water, in PySCF, 3 runs (2 to 3 atoms): 5 to 6 s each on 4 vCPUs (AMD EPYC).", "def2-TZVPD single points in PySCF, in four functionals in SMD water, and in ωB97M-V also in C-PCM and a vacuum, 21 runs (2 to 23 atoms): 9 to 775 s each on 4 vCPUs (AMD EPYC, Intel Xeon).", "vibrations by B3LYP-D4 in C-PCM water, in PySCF, 14 runs (16 to 23 atoms): 194 to 574 s each on 16 vCPUs (AMD EPYC, Intel Xeon).", "a search of outer waters by a learned potential (OrbMol-v2, with a cheap continuum), 14 runs (38 to 59 atoms): 374 to 1,201 s each on 32 vCPUs (AMD EPYC, Intel Xeon).", "relaxation with outer waters by B3LYP-D4 in C-PCM water, in PySCF, 24 runs (38 to 59 atoms): 313 to 1,920 s each on 16 vCPUs (AMD EPYC, Intel Xeon).", "a search of outer waters by a learned potential (OrbMol-v2, with a cheap continuum), with a closed-shell stand-in for the centre, 10 runs (53 to 59 atoms): 913 to 1,956 s each on 32 vCPUs (AMD EPYC, Intel Xeon).", "def2-TZVPD single points in PySCF, in three functionals in SMD water, 5 runs (58 to 59 atoms): 883 to 950 s each on 32 vCPUs (AMD EPYC).", "def2-TZVPD single points in PySCF, in three functionals in SMD water, 5 runs (53 to 56 atoms): 1,069 to 1,412 s each on 16 vCPUs (AMD EPYC).", "vibrations with outer waters by B3LYP-D4 in C-PCM water, in PySCF, 18 runs (38 to 59 atoms): 759 to 2,738 s each on 32 vCPUs (AMD EPYC, Intel Xeon).", "def2-TZVPD single points in PySCF, in three functionals in SMD water, 4 runs (38 atoms): 488 to 857 s each on 8 vCPUs (AMD EPYC, Intel Xeon).", "a search by a learned potential (OrbMol-v2, with a cheap continuum), with single points by B3LYP-D4 in C-PCM water in PySCF, 2 runs (25 to 26 atoms): 180 to 344 s each on 16 vCPUs (AMD EPYC).", "a search by a learned potential (OrbMol-v2, with a cheap continuum), with single points and forces by B3LYP-D4 in C-PCM water in PySCF, 2 runs (23 to 25 atoms): 318 to 371 s each on 16 vCPUs (AMD EPYC, Intel Xeon)."]}